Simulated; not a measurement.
{"formula": "CuAuAl", "space_group": "I4mm", "property": "orbital make-up of the electronic states", "method": {"name": "r²SCAN, with Löwdin's projections of the states", "program": "our DFT code", "known_error": "In our tests on 61 crystals, our DFT code and VASP agreed within 0.05 eV on a centre and 1 point on a share nine times in ten, but another choice of orbitals often changes a share by 10 to 60% of itself, and typically moves a centre by 0.1 eV, or by 0.3 for an early metal's d and 0.7 for a metal's p."}, "notes": ["Our DFT code projects the states on free atoms' orbitals, made orthogonal by Löwdin's method, and our own script averages over energy, so counts and shares are approximate.", "A shell's centre is the mean energy of the middle 80% of its filled states, over all its element's atoms, and its marks are the means around their 10% and 90% points. Its count includes its share of the bonds, so a formally empty shell has one too.", "Energies are from the Fermi level, and states are counted down to −12 eV, or −17 for Al 3p. A shell may have gaps between its marks, so its centre is a mean and needn't be a level. Weight in a distant band can pull a mark far out, and the centre too.", "Densities of states are of both spins, and are converged to about 5%, except beside narrow peaks and in dips. Those at the Fermi level are averaged over about 0.1 eV, so beside a steep edge they take in its tail.", "These states are calculated without spin–orbit coupling, which would split Au 5d."], "caution": "Some of these results are doubtful; see the notes after them.", "structure": {"cell": {"a": 3.218, "c": 8.321}, "sites": [["Cu", "2a", 0, 0, 0], ["Au", "2a", 0, 0, 0.3228], ["Al", "2a", 0, 0, 0.6512]], "relaxed_in": "r²SCAN", "starting_structure": "a calculated one from the Alexandria database"}, "values": {"filled_shells": {"Cu 3d": {"electrons_per_atom": 9.8, "centre_eV": -3.3, "lower_mark_eV": -4.9, "upper_mark_eV": -2.5}, "Au 5d": {"electrons_per_atom": 9.6, "centre_eV": -5.66, "lower_mark_eV": -7.1, "upper_mark_eV": -3.2}, "Al 3p": {"electrons_per_atom": 2.5, "centre_eV": -4.51, "lower_mark_eV": -8.5, "upper_mark_eV": -0.8}}, "states_at_the_fermi_level_per_eV_per_atom": 0.25, "mean_states_per_eV_per_atom_in_ranges_from_the_fermi_level": {"−1.5 to 0 eV": 0.3, "−0.3 to 0 eV": 0.27, "0 to 0.3 eV": 0.23, "0 to 1.5 eV": 0.18}, "shares_at_the_fermi_level_percent": {"Al 3p": 36, "Cu 3d": 9, "Au 5d": 7, "the rest": 48}, "states_at_the_fermi_level_per_eV_per_atom_of_its_element": {"Cu 3d": 0.065, "Au 5d": 0.055, "Al 3p": 0.26}}, "ground_state": {"method": "r²SCAN", "program": "our DFT code", "energy_above_hull_meV_per_atom": 13, "magnetic_order": "none"}, "notes_on_the_results": {"notes": ["Within 1.5 eV of the Fermi level the density of states, per eV and atom and averaged over about 0.1 eV, is highest (0.35) at the lower end of that range. Within 1.5 eV of the Fermi level it is lowest (0.11) at +0.80 eV.", "The rest of the states lies in shells that aren't named, such as most elements' outer s, or in no orbital, as between the atoms. At the Fermi level it is so large that the named shells are a poor description. Most metals' empty p shells aren't projected on, so their neighbours' counts and shares take in part of that weight."]}, "run_times": {"this_property": ["Our DFT code, r²SCAN single point with density of states (3 atoms, 12×12×12 k-mesh, 22×22×22 k-mesh for the density of states): 34 s on 4 vCPUs (AMD EPYC)."]}}